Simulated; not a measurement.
{"material": "NaTa₀.₅Nb₀.₅O₃/La₀.₅Bi₀.₅InO₃ on BaTiO₃(001)", "family": "junctions of perovskite oxides", "design": {"substrate": "BaTiO3", "face": "001", "first": "NaTa0.5Nb0.5O3", "second": "La0.5Bi0.5InO3"}, "junction": "NaTa₀.₅Nb₀.₅O₃/La₀.₅Bi₀.₅InO₃ on BaTiO₃(001)", "structure": "perovskite", "substrate": "BaTiO₃", "face": "(001)", "method": {"program": "dft", "version": "0.2.0 for most permittivities and relaxations of superlattices", "settings": "PAW at 520 eV. Each layer is relaxed in r²SCAN as a strained bulk crystal. Its band edges are those of a dielectric-dependent hybrid, which is PBE0 with its share of exact exchange set once to the inverse of the layer's electronic permittivity in r²SCAN. r²SCAN adds the shifts from a finer k-mesh and from spin–orbit coupling. The potentials at the atoms of an r²SCAN superlattice line up the two layers, whose middles are held while the interfaces relax, and the barriers are the mean of its two interfaces'."}, "check_against_measurements": {"summary": "The barrier for holes was compared with five measured junctions (Schafranek et al., 2011; Treske et al., 2015; Baniecki et al., 2017; Kim et al., 2019; Hoffmann et al., 2026), which are too few for a verdict. Two of the five are photoemission values that their authors think 0.3 and 0.4 eV too small, and two more junctions were left out since laboratories disagree. Its mean error was 0.58 eV in a value, more than the measured values' mean size of 0.34 eV, and 0.43 eV in a change between two junctions, which beats predicting no change (0.73 eV) only through one of the five. Two barriers calculated as 1.1 eV were measured as 0.16 and 0.30 eV, and one calculated as −0.54 eV as 0.15 eV. HSE06, which hadn't been chosen beforehand, did better on the same five, with 0.37 eV in a value and 0.16 eV in a change. The barrier for electrons did worse than predicting no change, with a mean error of 1.2 eV on six junctions, whose values were derived from valence offsets and gaps, or from tunnelling fits that their authors call underestimates (Kim et al., 2017 and 2019; Cho et al., 2021). Alloys and the gaps are unchecked.", "properties": {"barrier for holes": {"bar": "missed, with too few cases, an error in a change of 0.43 eV, against a bar of 0.35 and 0.73 for predicting no change, and an error in a value of 0.58 eV, against a bar of 0.17", "least_change_taken_as_resolved": "0.75 eV"}}, "failed": {"barrier for electrons": "an error in a change of 0.83 eV, against a bar of 0.13 and 0.27 for predicting no change"}}, "warnings": "An alloy is one small ordered cell, the interfaces are undoped, and the atoms don't vibrate. Whether a layer could be grown, or would relax its strain, separate or take another structure, is untested. Each bulk layer keeps a centre of inversion, so a ferroelectric is calculated unpolarised. The superlattice's free planes can polarise. In five junctions with a titanate, barring their moves in the plane changed the r²SCAN line-up by up to 0.05 eV. Relaxed in the DFT code's r²SCAN, eleven alloys' lattice constants lay from 0.1% below to 0.8% above the interpolated ones, so an alloy's strains can be out by that much. Two B cations in equal amounts are in rock-salt order, whose gap may be far from a random alloy's. The layers share an AO plane at one interface and a BO₂ plane at the other, and the barriers are the mean of the two. Those planes leave no charge even where the cations' valences differ, so any electron gas is left out.", "definitions": "The barrier for electrons is the second layer's conduction edge less the first's, and that for holes is the first's valence edge less the second's. Of the four methods, the last is the result, and the only one that the check against measurements speaks of. The substrate only sets the lattice in the plane. Strain is positive under tension, against a lattice that in an alloy is interpolated linearly between calculated ones.", "barriers_from_the_first_layer_into_the_second_eV": {"r²SCAN": {"electrons": 1.698, "holes": -0.477}, "HSE06": {"electrons": 1.624, "holes": -0.63}, "dielectric-dependent hybrid": {"electrons": 1.621, "holes": -0.573}, "that hybrid with spin–orbit coupling": {"electrons": 1.047, "holes": -0.573}}, "calculated_alignment": "staggered (type II)", "layers": [{"material": "NaTa₀.₅Nb₀.₅O₃", "is_an_ordered_model_of_an_alloy": true, "strains_along_the_cell_vectors_in_the_plane_percent": [2.88, 2.88], "principal_strains_in_the_plane_percent": [2.88, 2.88], "strain_along_the_growth_percent": -0.54, "mean_bonds_A": {"Ta–O": 1.997, "Nb–O": 2.001}, "mean_B_O_B_angles_degrees": {"in the plane": 165.0, "across the plane": 157.6}, "electronic_permittivity_r2scan": 5.18, "share_of_exact_exchange": 0.193, "orbitals_of_the_edges_r2scan": {"valence": {"O 2p": 0.999}, "conduction": {"O 2p": 0.033, "Ta 5d": 0.398, "Nb 4d": 0.567}}, "gap_eV": {"r²SCAN": 2.419, "HSE06": 3.338, "dielectric-dependent hybrid": 3.597, "that hybrid with spin–orbit coupling": 3.544}, "structure_before_relaxing_A": {"symbols": ["O", "O", "O", "O", "O", "O", "O", "O", "O", "O", "O", "O", "Ta", "Nb", "Nb", "Ta", "Na", "Na", "Na", "Na"], "cell": [[5.649, 0.0, 0.0], [0.0, 5.649, 0.0], [0.0, 0.0, 7.634934]], "positions": [[1.271025, 1.553475, -0.19086], [4.095525, 1.271025, 0.19086], [1.553475, 4.377975, -0.19086], [4.377975, 4.095525, 0.19086], [0.28247, 0.0, 1.908734], [2.54203, 2.8245, 1.908734], [1.271025, 1.553475, 4.008327], [4.095525, 1.271025, 3.626607], [1.553475, 4.377975, 4.008327], [4.377975, 4.095525, 3.626607], [-0.28247, 0.0, 5.726201], [3.10697, 2.8245, 5.726201], [0.0, 0.0, 0.0], [2.8245, 2.8245, 0.0], [0.0, 0.0, 3.817467], [2.8245, 2.8245, 3.817467], [2.8245, 0.0, 1.908734], [0.0, 2.8245, 1.908734], [2.8245, 0.0, 5.726201], [0.0, 2.8245, 5.726201]]}, "structure_after_relaxing_A": {"symbols": ["O", "O", "O", "O", "O", "O", "O", "O", "O", "O", "O", "O", "Ta", "Nb", "Nb", "Ta", "Na", "Na", "Na", "Na"], "cell": [[5.649, 0.0, 0.0], [0.0, 5.649, 0.0], [0.003053, 0.0, 7.7239]], "positions": [[1.413863, 1.408914, 7.460574], [4.240738, 1.411421, 0.263326], [1.411315, 4.237579, 7.460574], [4.23819, 4.240086, 0.263325], [0.383761, -0.000538, 1.932379], [2.442266, 2.823962, 1.929571], [1.417764, 1.413079, 4.125275], [4.236836, 1.415586, 3.598625], [1.415216, 4.233414, 4.125275], [4.234289, 4.235921, 3.598624], [5.268292, 0.000538, 5.791521], [3.209787, 2.825038, 5.794328], [0.0, -0.0, -0.0], [2.8245, 2.8245, -0.0], [0.001526, -0.0, 3.86195], [2.826026, 2.8245, 3.86195], [2.866512, 0.001169, 1.931638], [-0.040486, 2.825669, 1.930312], [2.78554, -0.001169, 5.792262], [0.043539, 2.823331, 5.793587]]}}, {"material": "La₀.₅Bi₀.₅InO₃", "is_an_ordered_model_of_an_alloy": true, "strains_along_the_cell_vectors_in_the_plane_percent": [-2.85, -2.85], "principal_strains_in_the_plane_percent": [-2.85, -2.85], "strain_along_the_growth_percent": 3.71, "mean_bonds_A": {"In–O": 2.16}, "mean_B_O_B_angles_degrees": {"in the plane": 140.7, "across the plane": 145.0}, "electronic_permittivity_r2scan": 5.1, "share_of_exact_exchange": 0.196, "orbitals_of_the_edges_r2scan": {"valence": {"O 2s": 0.007, "O 2p": 0.818, "In 5p": 0.009, "In 4d": 0.005, "La 5d": 0.012, "Bi 6s": 0.141}, "conduction": {"O 2s": 0.11, "O 2p": 0.135, "In 5s": 0.101, "In 5p": 0.07, "La 5d": 0.131, "Bi 6p": 0.439}}, "gap_eV": {"r²SCAN": 3.64, "HSE06": 4.333, "dielectric-dependent hybrid": 4.644, "that hybrid with spin–orbit coupling": 4.018}, "structure_before_relaxing_A": {"symbols": ["O", "O", "O", "O", "O", "O", "O", "O", "O", "O", "O", "O", "In", "In", "In", "In", "La", "Bi", "La", "Bi"], "cell": [[5.649, 0.0, 0.0], [0.0, 5.649, 0.0], [0.0, 0.0, 8.36816]], "positions": [[1.271025, 1.553475, -0.209195], [4.095525, 1.271025, 0.209195], [1.553475, 4.377975, -0.209195], [4.377975, 4.095525, 0.209195], [0.282462, 0.0, 2.09204], [2.542038, 2.8245, 2.09204], [1.271025, 1.553475, 4.393275], [4.095525, 1.271025, 3.974885], [1.553475, 4.377975, 4.393275], [4.377975, 4.095525, 3.974885], [-0.282462, 0.0, 6.27612], [3.106962, 2.8245, 6.27612], [0.0, 0.0, 0.0], [2.8245, 2.8245, 0.0], [0.0, 0.0, 4.18408], [2.8245, 2.8245, 4.18408], [2.8245, 0.0, 2.09204], [0.0, 2.8245, 2.09204], [2.8245, 0.0, 6.27612], [0.0, 2.8245, 6.27612]]}, "structure_after_relaxing_A": {"symbols": ["O", "O", "O", "O", "O", "O", "O", "O", "O", "O", "O", "O", "In", "In", "In", "In", "La", "Bi", "La", "Bi"], "cell": [[5.649, 0.0, 0.0], [0.0, 5.649, 0.0], [0.0, 0.0, 8.528949]], "positions": [[1.079905, 1.736837, 7.930861], [3.855388, 1.057533, 0.421895], [1.793612, 4.591467, 8.107054], [4.569095, 3.912163, 0.598088], [0.581624, 0.209487, 2.132237], [2.121911, 3.009968, 2.132237], [1.079905, 1.736837, 4.862563], [3.855388, 1.057533, 3.84258], [1.793612, 4.591467, 4.686369], [4.569095, 3.912163, 3.666386], [5.067376, -0.209487, 6.396712], [3.527089, 2.639032, 6.396712], [0.0, -0.0, -0.0], [2.8245, 2.8245, -0.0], [0.0, -0.0, 4.264474], [2.8245, 2.8245, 4.264474], [2.886662, -0.243623, 2.132237], [-0.078685, 2.612539, 2.132237], [2.762338, 0.243623, 6.396712], [0.078685, 3.036461, 6.396712]]}}], "superlattice": {"thicknesses_A": {"La₀.₅Bi₀.₅InO₃": 23.5, "NaTa₀.₅Nb₀.₅O₃": 25.1}, "atoms_held": [1, 3, 6, 8, 11, 14, 17, 20, 23, 26, 29, 31, 34, 36, 39, 42, 45, 48, 51, 53, 56, 59, 63, 66, 70, 73, 76, 79, 82, 85, 89, 92, 95, 98, 102, 105, 108, 111, 115, 118], "structure_before_relaxing_A": {"symbols": ["O", "O", "O", "O", "O", "O", "O", "O", "O", "O", "O", "O", "O", "O", "O", "O", "O", "O", "O", "O", "O", "O", "O", "O", "O", "O", "O", "O", "O", "O", "O", "O", "O", "In", "In", "In", "In", "In", "In", "In", "In", "In", "In", "In", "La", "La", "La", "Bi", "Bi", "Bi", "La", "La", "Bi", "Bi", "Bi", "O", "O", "O", "O", "O", "O", "O", "O", "O", "O", "O", "O", "O", "O", "O", "O", "O", "O", "O", "O", "O", "O", "O", "O", "O", "O", "O", "O", "O", "O", "O", "O", "O", "O", "O", "O", "O", "O", "O", "Ta", "Ta", "Ta", "Nb", "Nb", "Nb", "Nb", "Nb", "Nb", "Nb", "Ta", "Ta", "Ta", "Na", "Na", "Na", "Na", "Na", "Na", "Na", "Na", "Na", "Na", "Na", "Na", "Na"], "cell": [[5.649, 0.0, 0.0], [0.0, 5.649, 0.0], [0.009922, 0.0, 48.557285]], "positions": [[1.089827, 1.736837, 47.959197], [1.079905, 1.736837, 7.930861], [1.079905, 1.736837, 16.45981], [3.855388, 1.057533, 8.950844], [3.855388, 1.057533, 17.479793], [1.803534, 4.591467, 48.13539], [1.793612, 4.591467, 8.107054], [1.793612, 4.591467, 16.636003], [4.569095, 3.912163, 9.127037], [4.569095, 3.912163, 17.655986], [0.581624, 0.209487, 2.132237], [0.581624, 0.209487, 10.661186], [0.581624, 0.209487, 19.190135], [2.121911, 3.009968, 2.132237], [2.121911, 3.009968, 10.661186], [2.121911, 3.009968, 19.190135], [1.079905, 1.736837, 4.862563], [1.079905, 1.736837, 13.391512], [1.079905, 1.736837, 21.920461], [3.855388, 1.057533, 3.84258], [3.855388, 1.057533, 12.371529], [3.855388, 1.057533, 20.900478], [1.793612, 4.591467, 4.686369], [1.793612, 4.591467, 13.215318], [1.793612, 4.591467, 21.744267], [4.569095, 3.912163, 3.666386], [4.569095, 3.912163, 12.195335], [4.569095, 3.912163, 20.724284], [5.067376, 5.439513, 6.396712], [5.067376, 5.439513, 14.925661], [3.527089, 2.639032, 6.396712], [3.527089, 2.639032, 14.925661], [3.527089, 2.639032, 23.45461], [-0.0, -0.0, 0.0], [5.649, -0.0, 8.528949], [5.649, -0.0, 17.057898], [2.8245, 2.8245, 8.528949], [2.8245, 2.8245, 17.057898], [5.649, -0.0, 4.264474], [5.649, -0.0, 12.793423], [5.649, -0.0, 21.322372], [2.8245, 2.8245, 4.264474], [2.8245, 2.8245, 12.793423], [2.8245, 2.8245, 21.322372], [2.886662, 5.405377, 2.132237], [2.886662, 5.405377, 10.661186], [2.886662, 5.405377, 19.190135], [5.570315, 2.612539, 2.132237], [5.570315, 2.612539, 10.661186], [5.570315, 2.612539, 19.190135], [2.762338, 0.243623, 6.396712], [2.762338, 0.243623, 14.925661], [0.078685, 3.036461, 6.396712], [0.078685, 3.036461, 14.925661], [0.078685, 3.036461, 23.45461], [1.411573, 1.408914, 25.122259], [1.414626, 1.408914, 32.846159], [1.417679, 1.408914, 40.570059], [4.241501, 1.411421, 25.648911], [4.244554, 1.411421, 33.372811], [4.247607, 1.411421, 41.096711], [4.240738, 1.411421, 0.263326], [1.409025, 4.237579, 25.122259], [1.412078, 4.237579, 32.846159], [1.415131, 4.237579, 40.570059], [4.238953, 4.240086, 25.64891], [4.242006, 4.240086, 33.37281], [4.245059, 4.240086, 41.09671], [4.23819, 4.240086, 0.263325], [0.384524, 5.648462, 27.317964], [0.387577, 5.648462, 35.041864], [0.39063, 5.648462, 42.765764], [2.443029, 2.823962, 27.315156], [2.446082, 2.823962, 35.039056], [2.449135, 2.823962, 42.762956], [1.418527, 1.413079, 29.51086], [1.42158, 1.413079, 37.23476], [1.424633, 1.413079, 44.95866], [4.237599, 1.415586, 28.98421], [4.240652, 1.415586, 36.70811], [4.243705, 1.415586, 44.43201], [1.415979, 4.233414, 29.51086], [1.419032, 4.233414, 37.23476], [1.422085, 4.233414, 44.95866], [4.235052, 4.235921, 28.984209], [4.238105, 4.235921, 36.708109], [4.241158, 4.235921, 44.432009], [5.266002, 0.000538, 23.453206], [5.269055, 0.000538, 31.177106], [5.272108, 0.000538, 38.901006], [5.275161, 0.000538, 46.624906], [3.21055, 2.825038, 31.179913], [3.213603, 2.825038, 38.903813], [3.216656, 2.825038, 46.627713], [5.649763, -0.0, 25.385585], [5.652816, -0.0, 33.109485], [5.655869, -0.0, 40.833385], [2.825263, 2.8245, 25.385585], [2.828316, 2.8245, 33.109485], [2.831369, 2.8245, 40.833385], [2.8245, 2.8245, 0.0], [5.651289, -0.0, 29.247535], [5.654342, -0.0, 36.971435], [5.657395, -0.0, 44.695335], [2.826789, 2.8245, 29.247535], [2.829842, 2.8245, 36.971435], [2.832895, 2.8245, 44.695335], [2.867275, 0.001169, 27.317223], [2.870328, 0.001169, 35.041123], [2.873381, 0.001169, 42.765023], [5.609277, 2.825669, 27.315897], [5.61233, 2.825669, 35.039797], [5.615383, 2.825669, 42.763697], [2.78325, 5.647831, 23.453947], [2.786303, 5.647831, 31.177847], [2.789356, 5.647831, 38.901747], [2.792409, 5.647831, 46.625647], [0.044302, 2.823331, 31.179172], [0.047355, 2.823331, 38.903072], [0.050408, 2.823331, 46.626972]]}, "structure_after_relaxing_A": {"symbols": ["O", "O", "O", "O", "O", "O", "O", "O", "O", "O", "O", "O", "O", "O", "O", "O", "O", "O", "O", "O", "O", "O", "O", "O", "O", "O", "O", "O", "O", "O", "O", "O", "O", "In", "In", "In", "In", "In", "In", "In", "In", "In", "In", "In", "La", "La", "La", "Bi", "Bi", "Bi", "La", "La", "Bi", "Bi", "Bi", "O", "O", "O", "O", "O", "O", "O", "O", "O", "O", "O", "O", "O", "O", "O", "O", "O", "O", "O", "O", "O", "O", "O", "O", "O", "O", "O", "O", "O", "O", "O", "O", "O", "O", "O", "O", "O", "O", "O", "Ta", "Ta", "Ta", "Nb", "Nb", "Nb", "Nb", "Nb", "Nb", "Nb", "Ta", "Ta", "Ta", "Na", "Na", "Na", "Na", "Na", "Na", "Na", "Na", "Na", "Na", "Na", "Na", "Na"], "cell": [[5.649, 0.0, 0.0], [0.0, 5.649, 0.0], [0.009922, 0.0, 48.557285]], "positions": [[1.161939, 1.859631, 48.331394], [1.079905, 1.736837, 7.930861], [1.077836, 1.746672, 16.475365], [3.855388, 1.057533, 8.950844], [3.825419, 1.049442, 17.422976], [1.902963, 4.589597, 48.394599], [1.793612, 4.591467, 8.107054], [1.777926, 4.59549, 16.637261], [4.569095, 3.912163, 9.127037], [4.521259, 3.966697, 17.740995], [0.541889, 0.240762, 2.142923], [0.581624, 0.209487, 10.661186], [0.57093, 0.263853, 19.194443], [2.212037, 3.0091, 2.073759], [2.121911, 3.009968, 10.661186], [2.163078, 3.063979, 19.230578], [1.105258, 1.747404, 4.870344], [1.079905, 1.736837, 13.391512], [0.946766, 1.883989, 21.559811], [3.908567, 1.12349, 3.8099], [3.855388, 1.057533, 12.371529], [3.889438, 1.108428, 20.772925], [1.829846, 4.641979, 4.623359], [1.793612, 4.591467, 13.215318], [1.600221, 4.474799, 22.006095], [4.557767, 3.944418, 3.659556], [4.569095, 3.912163, 12.195335], [4.62102, 3.885073, 21.052978], [5.07207, 5.453429, 6.393198], [5.067376, 5.439513, 14.925661], [3.529892, 2.643256, 6.396536], [3.527089, 2.639032, 14.925661], [3.202274, 2.61723, 23.524891], [0.02269, 0.009799, 0.043916], [5.649, 0.0, 8.528949], [5.634027, -0.001559, 17.052533], [2.8245, 2.8245, 8.528949], [2.839317, 2.845271, 17.069135], [5.649423, 0.011608, 4.267695], [5.649, 0.0, 12.793423], [5.633609, 0.073125, 21.351167], [2.827169, 2.848066, 4.241138], [2.8245, 2.8245, 12.793423], [2.830158, 2.807496, 21.376204], [2.880739, 5.443766, 2.147179], [2.886662, 5.405377, 10.661186], [2.899089, 5.432559, 19.121986], [5.536714, 2.627006, 2.070142], [5.570315, 2.612539, 10.661186], [5.644377, 2.570388, 19.338774], [2.76146, 0.250266, 6.393225], [2.762338, 0.243623, 14.925661], [0.073091, 3.02856, 6.394918], [0.078685, 3.036461, 14.925661], [0.163263, 3.253882, 23.178082], [1.265395, 1.453644, 25.119247], [1.414626, 1.408914, 32.846159], [1.355737, 1.450995, 40.560445], [4.124066, 1.271654, 25.753742], [4.244554, 1.411421, 33.372811], [4.175251, 1.361377, 41.10465], [3.946884, 1.354239, 0.552253], [1.468906, 4.25926, 25.071846], [1.412078, 4.237579, 32.846159], [1.443825, 4.276064, 40.559122], [4.294242, 4.097295, 25.704201], [4.242006, 4.240086, 33.37281], [4.268858, 4.182448, 41.104432], [4.421191, 4.00621, 0.603833], [0.394296, 5.568262, 27.32101], [0.387577, 5.648462, 35.041864], [0.391101, 5.669954, 42.759742], [2.39537, 2.812128, 27.332082], [2.446082, 2.823962, 35.039056], [2.425088, 2.83528, 42.767382], [1.530888, 1.27445, 29.515545], [1.42158, 1.413079, 37.23476], [1.352951, 1.485537, 44.98102], [4.316852, 1.48769, 28.964074], [4.240652, 1.415586, 36.70811], [4.153327, 1.303112, 44.420395], [1.281103, 4.102512, 29.535134], [1.419032, 4.233414, 37.23476], [1.5329, 4.292642, 44.973991], [4.135879, 4.309853, 28.989628], [4.238105, 4.235921, 36.708109], [4.337947, 4.102112, 44.402367], [5.136843, -0.177782, 23.516897], [5.2611, 0.048026, 31.173906], [5.272108, 0.000538, 38.901006], [5.230411, -0.098556, 46.572], [3.199234, 2.863799, 31.173495], [3.213603, 2.825038, 38.903813], [3.260871, 2.752162, 46.657747], [5.601666, 0.13162, 25.416302], [5.652816, 0.0, 33.109485], [5.786577, -0.011976, 40.825337], [2.864135, 2.918085, 25.388667], [2.828316, 2.8245, 33.109485], [2.961873, 2.803582, 40.847205], [2.736622, 2.859091, -0.046812], [5.631697, -0.193058, 29.258689], [5.654342, 0.0, 36.971435], [5.498179, -0.036597, 44.705708], [2.828689, 2.639375, 29.240814], [2.829842, 2.8245, 36.971435], [2.699283, 2.813458, 44.688808], [2.818313, -0.045339, 27.386928], [2.870328, 0.001169, 35.041123], [2.845262, -0.071561, 42.752713], [5.640582, 2.809761, 27.349793], [5.61233, 2.825669, 35.039797], [5.629182, 2.734065, 42.744742], [2.787739, 5.839397, 23.507081], [2.786792, 5.494002, 31.186828], [2.789356, 5.647831, 38.901747], [2.76537, 5.733991, 46.519355], [0.029508, 2.652284, 31.184959], [0.047355, 2.823331, 38.903072], [-0.04979, 2.876648, 46.485563]]}}, "run_times": ["r²SCAN relaxation of a strained layer in the DFT code, 4 runs (20 atoms): 49 to 113 s each on 16 vCPUs (Intel Xeon).", "r²SCAN bands and permittivity of a strained layer in the DFT code, 2 runs (20 atoms): 80 to 115 s each on 16 vCPUs (Intel Xeon).", "r²SCAN, HSE06, dielectric-dependent hybrid and spin–orbit levels of a strained layer in the DFT code, 2 runs (20 atoms): 126 to 190 s each on 16 vCPUs (AMD EPYC).", "r²SCAN relaxation of the superlattice (120 atoms): 497 s on 16 vCPUs (Intel Xeon)."]}